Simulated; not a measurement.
{"formula": "Ti4ZnSn", "space_group": "Pmmn", "property": "magnetic ground state among collinear orders", "method": {"name": "r²SCAN", "program": "dft", "known_error": "On metals with no moment on V to Ni or in an f shell in our tests, it told rightly whether a magnet has a net moment or is an antiferromagnet in 4 of 7, gave moments to 7 of 18 that have no magnetic order, and made weak magnets' moments several times too large. Its competing phases and elements may have used any of our builds. Put on one zero, their energies agreed within 0.13 meV per atom in nine of ten, but about one magnetic run in fifty ended in another state."}, "notes": ["The moments are spins alone, and a site's is that within a sphere whose radius is about 0.4 of its atom's shortest bond.", "A label such as Ti1 counts that element's sites, in the structure's order.", "The values with spin–orbit coupling rest on a further run, with no atom moved and the spins started along c. All the others leave it out."], "caution": "Some of these results are doubtful; see the notes after them.", "values": {"magnetic_order": "antiferromagnetic", "kind_of_order_is_decided_in_this_method": false, "net_moment_μB_per_formula_unit": 0.0, "site_moments_μB": {"Ti1": [0.43, -0.43], "Ti2": [0.1, -0.1], "Ti3": [0.22, -0.22]}, "with_spin_orbit": {"sizes_of_spin_moments_μB": {"Ti": {"from": 0.1, "to": 0.43}}}, "without_it_on_the_same_k_points": {"sizes_of_spin_moments_μB": {"Ti": {"from": 0.1, "to": 0.43}}}, "list_of_orders": [{"order": "spins opposed in all of the Ti1–Ti3 pairs at 2.89 Å, none at 2.97 Å, all of the Ti1–Ti1 pairs at 3.87 Å and none of the Ti3–Ti3 pairs at 4.77 Å", "energy_meV_per_magnetic_atom": -2.1}, {"order": "the ground state's order (spins opposed in all of the Ti1–Ti3 pairs at 2.89 Å, none at 2.97 Å, all of the Ti1–Ti1 pairs at 3.87 Å and all of the Ti3–Ti3 pairs at 4.77 Å)", "energy_meV_per_magnetic_atom": -1.9}, {"order": "no moments", "energy_meV_per_magnetic_atom": 0}]}, "structure": {"origin_choice": 2, "cell": {"a": 4.654, "b": 5.621, "c": 7.934}, "sites": [["Ti", "2a", 0.25, 0.25, 0.0844], ["Ti", "2a", 0.25, 0.25, 0.4171], ["Ti", "4e", 0.25, 0.5054, 0.7621], ["Zn", "2b", 0.25, 0.75, 0.0648], ["Sn", "2b", 0.25, 0.75, 0.3975]], "relaxed_in": "r²SCAN", "starting_structure": "a calculated one from the Alexandria database"}, "ground_state": {"method": "r²SCAN", "program": "dft", "energy_above_hull_meV_per_atom": 101}, "notes_on_the_results": {"notes": ["By their coarse meshes of k-points, the list's energies can be several meV off.", "The magnetic order is undecided, since the lowest states are too close to rank with confidence. The values are for one of them. Spins are parallel out to 2.87 Å, and opposed in all of the Ti1–Ti3 pairs at 2.93 Å and in none at 2.96 Å. The spins form (001) layers 1.2 to 4.2 Å apart, two up and two down. Only some starts reach its moments, and DFT often gives such a metal moments that the real one lacks, so this one's may not be real.", "No state is clearly lower than this one, of those found from 16 collinear starts. The list's distances and energies, per magnetic atom, are from rougher runs with fewer k-points, on the structure relaxed from parallel spins. With the two compared states relaxed and with the full k-points, this state lies 2.9 meV per magnetic atom below the state without moments. The atoms that count as magnetic here are 3/4 of the Ti."]}}